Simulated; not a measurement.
{"formula": "Mg3MnN4", "space_group": "Pmn2_1", "property": "electric field gradients and quadrupole couplings", "method": {"name": "r²SCAN", "program": "dft", "known_error": "In our tests on 74 crystals, none a known magnet or with a U, 83 quadrupole couplings lay typically 10% from the measured ones, but small ones can be far off, and in four salts with nearly degenerate d orbitals Fe's Mössbauer splittings were mostly 1.6 to 3 times too large."}, "notes": ["The gradients are for atoms at rest. Vzz is the tensor's principal value of largest size. A coupling is the size of eQVzz/h, for the isotope's tabulated quadrupole moment Q (Stone, IAEA, INDC(NDS)-0833, 2021). A site's number counts its element's sites in the structure's order.", "The gradients are those of the magnetic state, whose order, uneven filling of the orbitals or slight distortion can give a site a gradient or an asymmetry that the structure's symmetry forbids. Where it makes a site's atoms differ, the largest is given. An NQR line leaves out the hyperfine field of that order, which would split it.", "The remaining notes are on the crystal's structure and ground state.", "r²SCAN can give a metal moments that are too large, or that the real one lacks, and can choose the wrong order."], "caution": "Some of these results are doubtful; see the notes after them.", "structure": {"cell": {"a": 6.526, "b": 5.679, "c": 5.161}, "sites": [["Mg", "2a", 0, 0.1509, 0], ["Mg", "4b", 0.2468, 0.3283, 0.4987], ["Mn", "2a", 0, 0.825, 0.4902], ["N", "2a", 0, 0.1156, 0.593], ["N", "2a", 0, 0.8205, 0.1586], ["N", "4b", 0.2215, 0.6819, 0.5949]], "relaxed_in": "r²SCAN", "starting_structure": "a calculated one from the Alexandria database"}, "values": {"sites": {"Mg1": {"Vzz_1e21_V_per_m2": 0.71, "asymmetry": 0.6, "isotope": "25Mg", "quadrupole_coupling_size_MHz": 3.44, "highest_NQR_line_MHz": 0.973}, "Mg2": {"Vzz_1e21_V_per_m2": -0.66, "asymmetry": 0.93, "isotope": "25Mg", "quadrupole_coupling_size_MHz": 3.15, "highest_NQR_line_MHz": 0.844}, "Mn": {"Vzz_1e21_V_per_m2": -1.76, "asymmetry": 0.39, "Vzz_axis": "at 56° to its shortest bond (to N)", "isotope": "55Mn", "quadrupole_coupling_size_MHz": 14.1, "highest_NQR_line_MHz": 4.1}, "N1": {"Vzz_1e21_V_per_m2": 2.27, "asymmetry": 0.09, "isotope": "14N", "quadrupole_coupling_size_MHz": 1.12, "highest_NQR_line_MHz": 0.866}, "N2": {"Vzz_1e21_V_per_m2": 2.39, "asymmetry": 0.01, "isotope": "14N", "quadrupole_coupling_size_MHz": 1.18, "highest_NQR_line_MHz": 0.889}, "N3": {"Vzz_1e21_V_per_m2": 2.31, "asymmetry": 0.34, "isotope": "14N", "quadrupole_coupling_size_MHz": 1.14, "highest_NQR_line_MHz": 0.95}}}, "ground_state": {"method": "r²SCAN", "program": "dft", "energy_above_hull_meV_per_atom": 137, "magnetic_order": "ferromagnetic"}, "notes_on_the_results": {"notes": ["By Löwdin's projections, Mn's d orbitals hold 5.34 electrons, and dxy + dx²−y² − (dxz + dyz)/2 − dz² is −0.08, with z along the axis of Vzz. These counts move charge from anions to cations, so they compare only between sites with like neighbours, and to about 0.03 electron. A positive imbalance makes Vzz more positive, but uneven p orbitals, which aren't counted, often outweigh it.", "At Mg1, Mg2, N1, N2 and N3, a coarser mesh of k-points may change the gradient by up to a quarter, or by 0.04 × 10²¹ V/m² where it is small.", "Where the asymmetry is near 1, Vzz's sign and axis say little.", "The remaining notes are on the crystal's structure and ground state.", "Without a U, r²SCAN may turn an insulating nitride with moments into a metal: in our tests HSE06 opened a gap of over 0.3 eV in 12 of 40 such metals."]}, "run_times": {"this_property": ["r²SCAN single point with electric field gradients, 2 runs (16 atoms, spin-polarised): 42 s (480 k-points) and 79 s (1,008 k-points) on 16 vCPUs (AMD EPYC).", "r²SCAN single point (16 atoms, 512 k-points, spin-polarised): 48 s on 16 vCPUs (AMD EPYC).", "Together these used 45 vCPU-minutes."]}}